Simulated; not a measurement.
{"formula": "KIn(TeO3)2", "space_group": "Pnma", "property": "relaxed structure and ground state", "method": {"name": "optB86b-vdW", "program": "VASP 6.6.1", "in_general": "The crystal is relaxed with density functional theory in VASP, a plane-wave PAW code, using optB86b-vdW, a nonlocal van der Waals functional, with spin. DFT starts from a learned potential's guess (PET-MAD or PET-OMat) where that lies near the starting structure, and from the starting structure too where the guess goes far. A few collinear magnetic orders are tried wherever a moment survives, and the relaxation keeps the starting symmetry unless such an order lowers it. All this is at 0 K, for perfectly ordered crystals, without zero-point energy, spin–orbit coupling or a Hubbard U. VASP gives the energies, forces and stresses, and our own optimiser moves the atoms and the cell, with the stress corrected for the finite cutoff."}, "values": {"volume_Å3_per_atom": 15.89, "density_g_per_cm3": 5.28, "formation_energy_eV_per_atom": -1.465, "band_gap_eV": 2.77, "least_direct_gap_eV": 2.77, "magnetic_order": "none"}, "structure": {"cell": {"a": 13.223, "b": 5.905, "c": 8.142}, "sites": [["K", "4c", 0.135, 0.25, 0.0129], ["In", "4c", 0.4114, 0.25, 0.7839], ["Te", "4c", 0.1942, 0.25, 0.5097], ["Te", "4c", 0.4194, 0.25, 0.2182], ["O", "4c", 0.3378, 0.25, 0.5421], ["O", "4c", 0.4921, 0.25, 0.015], ["O", "8d", 0.0117, 0.5053, 0.8153], ["O", "8d", 0.2006, 0.0053, 0.3586]], "relaxed_in": "optB86b-vdW", "starting_structure": "a measured one from the Crystallography Open Database", "before_relaxation": {"space_group": "Pnma", "cell": {"a": 13.304, "b": 5.834, "c": 8.251}, "sites": [["K", "4c", 0.1306, 0.25, 0.005], ["In", "4c", 0.4074, 0.25, 0.7878], ["Te", "4c", 0.1974, 0.25, 0.5109], ["Te", "4c", 0.4248, 0.25, 0.214], ["O", "4c", 0.3361, 0.25, 0.5518], ["O", "4c", 0.4877, 0.25, 0.0118], ["O", "8d", 0.006, 0.5072, 0.8063], ["O", "8d", 0.2014, 0.0056, 0.3662]]}}, "measured": ["Measured at 298 K: a = 13.304 Å, b = 5.834 Å and c = 8.251 Å (Bae et al., Inorganic Chemistry, 2014; COD 4341255). The relaxed volume is 0.7% smaller. In the measured cell, the relaxed fractional coordinates put every atom within 0.11 Å of its measured place."], "notes_on_the_results": {"notes": ["Relaxed KIn(TeO₃)₂: space group Pnma, 40 atoms in the primitive cell, 15.89 Å³ per atom, 5.28 g/cm³", "Neighbours: K has 10 O at 2.74 to 3.28 Å. In has 6 O (3 at 2.16 and 3 at 2.20 Å) [InO₆ octahedron, angles 86 to 95°]. Te1 and Te2 have 3 O at 1.88 to 1.92 Å [TeO₃ trigonal pyramid]. O1 and O3 have 1 Te at 1.88 to 1.92 Å, 1 In at 2.16 to 2.20 Å (Te–O–In 124 to 132°) and 2 K at 2.74 to 2.98 Å. O2 has 1 Te at 1.91 Å and 1 In at 2.16 Å (Te–O–In 120°). O4 has 1 Te at 1.90 Å, 1 In at 2.20 Å (Te–O–In 132°) and 2 K at 2.93 and 3.28 Å. The shortest K–Te distance is 3.59 Å and K–In 3.74 Å.", "Formation energy: −1.465 eV per atom, from bcc K (space group Im-3m), tetragonal In (space group I4/mmm), trigonal Te (space group P3_121) and O₂ molecules.", "Magnetism: no moments survive from a start with parallel spins.", "Band gap (optB86b-vdW): 2.77 eV, direct, at Γ."]}, "run_times": {"this_calculation": ["The learned potential PET-MAD, first guess at the structure, which DFT may not use (40 atoms): 16 s on 4 vCPUs (AMD EPYC).", "VASP, optB86b-vdW single point, 2 runs (40 atoms): 5.7 min (8 k-points, spin-polarised, light settings) and 6.0 min (36 k-points) on 32 vCPUs.", "The learned potential PET-OMat, finite-difference Hessian to precondition DFT's relaxation (40 atoms): 16 s on 4 vCPUs (AMD EPYC).", "VASP, optB86b-vdW relaxation (40 atoms, 8 k-points, 4 steps): 11 min on 32 vCPUs (AMD EPYC).", "VASP, optB86b-vdW single point with band energies (40 atoms, 18 k-points, bands at 57 k-points): 37 min on 32 vCPUs (Intel Xeon).", "Together these used 32 vCPU-hours."]}}